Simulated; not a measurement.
{"formula": "Ta4SiSb2", "space_group": "I4/mcm", "property": "optical response and colour of a metal", "method": {"name": "r²SCAN", "program": "dft", "known_error": "In our tests on 21 metals, its reflectance near 633 nm missed the measured one by 4 percentage points in the median, but by 19 to 28 in copper, TiN and AuAl₂, and in an earlier test by 38 in VN."}, "notes": ["The spectrum is that of independent particles, without local fields or spin–orbit coupling. The free electrons' damping isn't calculated, but taken as 0.1 eV. The transitions between bands are smeared by 0.1 eV, and their lifetimes, which would smooth peaks and dips, are left out.", "A reflectance is a flat surface's at normal incidence, and the colour is that of its mirror reflection in daylight. They and ε are means over polarisations. The film is free-standing and has that mean ε, and the sunlight is AM1.5G. The sphere is far smaller than the wavelength, and a value for a range is a mean over photon energy.", "The lowest plasmon is taken as the first energy at which ε₁ rises through zero with an ε₂ under 2, or under 5 if that zero is sharp. The strongest peak of energy loss can lie far higher. Over 8 eV ε₁ often grazes zero, so the plasmon can be many eV wide, and another zero could have counted. Its energy hasn't been tested against measurement."], "values": {"unscreened_plasma_energy_of_free_electrons_eV": 3.29, "least_unscreened_plasma_energy_over_polarisations_eV": 2.63, "polarisation_of_plasmon_and_onset": "along c", "lowest_plasmon_eV": 20.29, "interband_onset_eV": null, "reflectance_percent": {"450 nm": 52, "550 nm": 52, "633 nm": 53, "650 nm": 54}, "permittivity_at_633_nm": {"ε1": 7.0, "ε2": 25}, "interband_ε2": {"0.5 eV": 38, "0.75 eV": 26, "1 eV": 22, "1.25 eV": 20, "1.5 eV": 23, "2 eV": 24, "3 eV": 15, "5 eV": 13}, "colour_CIELAB": {"L*": 77, "a*": 0, "b*": 1, "C*": 1}, "sunlight_absorbed_by_an_opaque_piece_percent": 47, "daylight_through_a_10_nm_film_percent": 19, "width_of_hyperbolic_range_eV": 0.0, "absorption_of_a_small_sphere_in_water_um2_per_um3": {"400 to 700 nm": 12, "700 to 1350 nm": 4.2}, "mean_interband_ε2_from_800_to_2500_nm": 24}, "structure": {"cell": {"a": 10.41, "c": 4.884}, "sites": [["Ta", "16k", 0.0849, 0.2049, 0], ["Si", "4a", 0, 0, 0.25], ["Sb", "8h", 0.1404, 0.6404, 0]], "relaxed_in": "r²SCAN", "starting_structure": "a guess, made by putting other elements into another crystal's structure, and relaxing or resizing it with learned potentials"}, "ground_state": {"method": "r²SCAN", "program": "dft", "energy_above_hull_meV_per_atom": 31, "magnetic_order": "none"}, "notes_on_the_results": {"notes": ["The free electrons' plasma energy is 3.29 eV (2.6 across c and 4.3 along c). The plasmon is given for light polarised along c, where the crystal conducts best. That polarisation's ε₁ first rises through zero at 0.94 eV, but with an ε₂ of 21 that is too damped to count as a plasmon. The lowest zero that is sharp, or has little loss, is the plasmon at 20.29 eV.", "Up to 8 eV, the mean ε₂ of the transitions between bands has a local peak of 28 at 1.7 eV. For light polarised along c, the ε₂ of the transitions between bands is already over 1 at 0.3 eV, the lowest energy that is looked at, so no onset is given. A clear window, in which it stays under 1 just above the plasmon, is looked for only where the plasmon lies under 5 eV.", "At 633 nm, depending on the polarisation, it reflects 55% across c and 50% along c, a contrast of 5 points.", "The absorption of a small sphere of it in water has no strong, clear peak between 0.5 and 5 eV, but rises to 35 μm² per μm³ by 5 eV. The sphere's plasmon needs ε₁ near −3.5 and a small ε₂.", "From 0.62 eV to 0.93 eV, ε₁ is negative for one polarisation and positive for another, and that is the widest of several such stretches. But to count as hyperbolic it has to be larger in size than ε₂ in both, and no such range is 0.05 eV wide. Within that stretch it comes nearest at 0.82 eV, where ε is 7.3 + 31i across c and −5.0 + 21i along c."]}, "run_times": {"this_property": ["r²SCAN single point with independent-particle optics (14 atoms, 320 k-points, 80-point k-mesh for the optics, 206 bands, k·p interpolation between the k-points): 2.0 min on 4 vCPUs (Intel Xeon)."]}}